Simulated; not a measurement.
{"formula": "NbSbF10", "space_group": "P-1", "property": "band gap under pressure", "method": {"name": "r²SCAN+rVV10, from cells of slightly less and more volume with the shape and atoms relaxed, at 0 K", "program": "dft", "known_error": "In our tests of r²SCAN on nine mostly stiff crystals without moments, the gap's dE/d ln V was on average 1.0 eV from the measured one and its dE/dP 7 meV per GPa, though a soft crystal's error per GPa can be many times that."}, "notes": ["Its molecules, chains or layers are only weakly bound to one another, so the modulus, and any slope per GPa, is rough.", "The slopes leave out spin–orbit coupling, which can change them.", "The remaining notes are on the crystal's structure and ground state.", "The gap of a halide in r²SCAN+rVV10 is typically 25 to 35% too narrow, by our tests."], "caution": "Some of these results are doubtful; see the notes after them.", "values": {"gap_slope_with_pressure_meV_per_GPa": 34.3, "gap_slope_with_log_volume_eV": -0.51, "least_direct_gap_slope_with_log_volume_eV": -0.51, "hydrostatic_bulk_modulus_GPa": 15.0}, "structure": {"cell": {"a": 5.526, "b": 7.083, "c": 9.166, "alpha": 87.47, "beta": 74.67, "gamma": 79.65}, "sites": [["Nb", "2i", 0.1697, 0.3588, 0.2123], ["Sb", "2i", 0.4712, 0.2316, 0.6876], ["F", "2i", 0.0309, 0.1828, 0.1393], ["F", "2i", 0.0438, 0.3344, 0.417], ["F", "2i", 0.2099, 0.4644, 0.7411], ["F", "2i", 0.2139, 0.0956, 0.6862], ["F", "2i", 0.2018, 0.5356, 0.0567], ["F", "2i", 0.2581, 0.9749, 0.3565], ["F", "2i", 0.2931, 0.5946, 0.3039], ["F", "2i", 0.435, 0.1971, 0.8955], ["F", "2i", 0.4837, 0.7017, 0.5155], ["F", "2i", 0.499, 0.7568, 0.8206]], "relaxed_in": "r²SCAN+rVV10", "starting_structure": "a calculated one from the Open Quantum Materials Database"}, "ground_state": {"method": "r²SCAN+rVV10", "program": "dft", "energy_above_hull_meV_per_atom": 0, "band_gap_eV": 5.46, "band_gap_with_spin_orbit_eV": 5.45, "magnetic_order": "none"}, "notes_on_the_results": {"notes": ["With 2% less and more volume (steps of 0.02 in ln V), and the shape and atoms relaxed, the pressure changes by +0.33 and −0.27 GPa, which is a bulk modulus of 15.0 GPa. Each 1% of volume changes a by 0.26%, b by 0.40% and c by 0.35%, and the angles too.", "The r²SCAN+rVV10 gap changes by +12 meV when squeezed and by −9 meV when stretched, so dE/d ln V is −0.51 eV and dE/dP is 34.3 meV per GPa.", "The gap stays direct, so the least direct gap has nearly the same slope.", "A slope of under 1 eV in the volume is within the method's error, so even its sign is unsure."]}, "run_times": {"this_property": ["r²SCAN+rVV10 relaxation in a fixed cell, 11 runs (24 atoms, 140 k-points): from 19 s (3 steps) to 2.5 min (6 steps) on 16 vCPUs, summing to 11 min.", "r²SCAN+rVV10 single point with band energies, 3 runs (24 atoms, 32 k-points, bands at 67 k-points): 12 to 19 s each on 16 vCPUs, summing to 48 s.", "Together these used 3.2 vCPU-hours."]}}